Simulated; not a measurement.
{"formula": "ZrTi2Au", "space_group": "Ama2", "property": "plasma frequency and Fermi velocity", "method": {"name": "r²SCAN", "program": "The DFT code and BoltzTraP2 26.3.1", "known_error": "In our tests on 28 metals, its plasma frequencies missed the measured ones by 13% in the median and were mostly too high, most of all in the magnets Fe and FeSn, at 1.7 and 2.6 times the measured."}, "notes": ["BoltzTraP2 interpolated the bands from 2172 irreducible k-points. The sums over the Fermi surface are at 300 K, without spin–orbit coupling. The plasma frequency is Drude's, unscreened. All electrons are taken to have one mean free path λ, which isn't calculated. Correlations that make electrons heavier are left out.", "These are the figures of the magnetic order that is given, and can change much with that order."], "caution": "The crystal's structure or ground state is in some doubt; see the notes after the results.", "structure": {"cell": {"a": 5.285, "b": 7.41, "c": 7.379}, "sites": [["Zr", "4b", 0.25, 0.1309, 0], ["Ti", "4a", 0, 0, 0.3826], ["Ti", "4b", 0.25, 0.3793, 0.2473], ["Au", "4b", 0.25, 0.2494, 0.6248]], "relaxed_in": "r²SCAN", "starting_structure": "a calculated one from the Open Quantum Materials Database"}, "values": {"plasma_frequency_eV": 2.0, "rms_fermi_velocity_1e5_m_per_s": 1.96, "resistivity_times_mean_free_path_1e-16_ohm_m2": 26.1, "lowest_plasma_frequency_eV": 1.8, "highest_plasma_frequency_eV": 2.15, "resistivity_times_mean_free_path_along_best_axis_1e-16_ohm_m2": 22.3, "resistivity_times_mean_free_path_along_worst_axis_1e-16_ohm_m2": 30.6}, "ground_state": {"method": "r²SCAN", "program": "dft", "energy_above_hull_meV_per_atom": 32, "magnetic_order": "antiferromagnetic"}, "notes_on_the_results": {"notes": ["The plasma frequency is 2.15 eV along b, 2.03 along a and 1.80 along c, with a root mean square of 2.00. On their own k-mesh, these sums have 0.72 states per eV and atom at the Fermi level.", "The resistivity times λ is 22.3 × 10⁻¹⁶ Ω m² along b, 26.7 along a and 30.6 along c, with a harmonic mean of 26.1.", "The remaining notes are on the crystal's structure and ground state.", "DFT often gives a metal weak moments that the real one lacks, so this one's may not be real."]}, "run_times": {"this_property": ["r²SCAN single point with band energies, 12 runs (16 atoms, 300 k-points, spin-polarised): from 67 s (bands at 54 k-points) to 3.1 min (bands at 320 k-points) on 16 vCPUs (AMD EPYC), summing to 29 min.", "BoltzTraP2, band interpolation and Boltzmann transport, 5 runs (16 atoms, 26 bands): from 5 s (54 irreducible k-points) to 33 s (2,172 irreducible k-points) on 4 vCPUs (Intel Xeon), summing to 64 s.", "Together these used 7.7 vCPU-hours."]}}